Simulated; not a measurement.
{"formula": "NbN", "space_group": "P-6m2", "property": "pair of antisites", "of": {"defect": "N and Nb on each other's sites", "charge": 0}, "method": {"name": "r²SCAN supercell, relaxed in a fixed cell", "program": "dft", "known_error": "It wasn't checked against measurement; in seven tests a larger cell changed it by up to 0.34 eV, and may change it by more where the two atoms aren't neighbours or leave their sites."}, "notes": ["Two nearby atoms of unlike elements, from among N and Nb, were exchanged in a supercell of 64 atoms that repeats every 9.7 Å, and all atoms were relaxed in the fixed cell.", "The remaining notes are on the crystal's structure and ground state.", "A real form can lie above another if it is made at high pressure or temperature. DFT can also misrank two forms, as r²SCAN puts rutile above anatase, and hcp Co above bcc."], "structure": {"cell": {"a": 2.953, "c": 2.877}, "sites": [["Nb", "1a", 0, 0, 0], ["N", "1d", "1/3", "2/3", 0.5]], "relaxed_in": "r²SCAN", "starting_structure": "a calculated one from the Materials Project"}, "values": {"energy_to_exchange_two_nearby_atoms_eV": 17.52}, "ground_state": {"method": "r²SCAN", "program": "dft", "energy_above_hull_meV_per_atom": 6, "magnetic_order": "none"}, "notes_on_the_results": {"notes": ["The cheapest pair that stays exchanged is N–Nb (3.70 Å), whose exchange takes 17.52 eV.", "The mean distance to the atoms that were nearest to each site goes from 2.23 to 2.53 Å with Nb on N's site (6 Nb, which end at 2.32 to 2.93 Å) and from 2.23 to 2.55 Å with N on Nb's site (6 N, which end at 1.35 to 3.23 Å). The distances that shorten by 0.4 Å or more, to under 3.6 Å, are 2 Nb–Nb from 3.70 to 2.98 Å, 1 N–N from 2.23 to 1.35 Å, 4 N–Nb from 2.93 to 2.31 Å, 1 N–Nb from 2.95 to 2.38 Å, 2 N–Nb from 4.12 to 3.18 Å, 1 N–N from 3.70 to 3.07 Å and 1 more, which may include new bonds. Besides, 1 N and 1 Nb move by 0.8 to 1.1 Å.", "A learned potential (PET-OMat) gave DFT its first guess. It also pushed the atoms around this pair to look for other minima, and the lowest that it reached in that way led DFT to the same energy as another starting structure. N–Nb (2.23 Å) doesn't count, since on relaxing one of the two atoms goes back to its own site. The relaxation kept any symmetry that the pair has, which may be all that stops its atoms from going back.", "The remaining notes are on the crystal's structure and ground state.", "The crystal lies 6 meV per atom above another structure of this formula, one built by analogy with a form of TaN, in space group P-62m."]}, "run_times": {"this_property": ["The learned potential PET-OMat, relaxations of a supercell with an antisite pair, 2 runs (64 atoms, 1 defect position): 29 to 89 s each on 16 vCPUs (AMD EPYC).", "r²SCAN relaxation in a fixed cell, 4 runs (64 atoms, 3×3×3 k-mesh): from 57 s (4 steps) to 3.4 min (16 steps) on 16 vCPUs (AMD EPYC), summing to 7.2 min.", "r²SCAN single point, 7 runs (64 atoms): from 84 s (3×3×3 k-mesh, spin-polarised) to 5.1 min (6×6×6 k-mesh) on 16 vCPUs (AMD EPYC), summing to 15 min.", "r²SCAN single point, 2 runs (2 atoms): 5 s (864 k-points) and 14 s (6,912 k-points) on 4 vCPUs (AMD EPYC).", "Together these used 6.5 vCPU-hours.", "Its runs, timed or not, include those on the perfect crystal."]}}